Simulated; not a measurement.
{"formula": "Zr2ON2", "space_group": "P1", "property": "electric field gradients and quadrupole couplings", "method": {"name": "r²SCAN", "program": "dft", "known_error": "In our tests on 74 crystals, 83 quadrupole couplings of various elements lay typically 10% from the measured ones, and within 25% four times in five, though small ones can be far off."}, "notes": ["The gradients are for atoms at rest. Vzz is the tensor's principal value of largest size. A coupling is the size of eQVzz/h, for the isotope's tabulated quadrupole moment Q (Stone, IAEA, INDC(NDS)-0833, 2021). A site's number counts its element's sites in the structure's order.", "The remaining notes are on the crystal's structure and ground state.", "The gap in r²SCAN is typically 20 to 30% too narrow, by our tests."], "caution": "Some of these results are doubtful; see the notes after them.", "values": {"sites": {"Zr1": {"Vzz_1e21_V_per_m2": -6.57, "asymmetry": 0.33, "isotope": "91Zr", "quadrupole_coupling_size_MHz": 28.0, "highest_NQR_line_MHz": 8.22}, "Zr2": {"Vzz_1e21_V_per_m2": -4.84, "asymmetry": 0.07, "isotope": "91Zr", "quadrupole_coupling_size_MHz": 20.6, "highest_NQR_line_MHz": 6.17}, "Zr3": {"Vzz_1e21_V_per_m2": -7.76, "asymmetry": 0.74, "isotope": "91Zr", "quadrupole_coupling_size_MHz": 33.0, "highest_NQR_line_MHz": 9.12}, "Zr4": {"Vzz_1e21_V_per_m2": -10.3, "asymmetry": 0.41, "isotope": "91Zr", "quadrupole_coupling_size_MHz": 43.7, "highest_NQR_line_MHz": 12.7}, "Zr5": {"Vzz_1e21_V_per_m2": 12.6, "asymmetry": 0.48, "isotope": "91Zr", "quadrupole_coupling_size_MHz": 53.5, "highest_NQR_line_MHz": 15.4}, "Zr6": {"Vzz_1e21_V_per_m2": 12.7, "asymmetry": 0.49, "isotope": "91Zr", "quadrupole_coupling_size_MHz": 53.9, "highest_NQR_line_MHz": 15.5}, "Zr7": {"Vzz_1e21_V_per_m2": -8.58, "asymmetry": 0.62, "isotope": "91Zr", "quadrupole_coupling_size_MHz": 36.5, "highest_NQR_line_MHz": 10.3}, "Zr8": {"Vzz_1e21_V_per_m2": -11.4, "asymmetry": 0.33, "isotope": "91Zr", "quadrupole_coupling_size_MHz": 48.5, "highest_NQR_line_MHz": 14.2}, "Zr9": {"Vzz_1e21_V_per_m2": -11.5, "asymmetry": 0.62, "isotope": "91Zr", "quadrupole_coupling_size_MHz": 49.0, "highest_NQR_line_MHz": 13.8}, "Zr10": {"Vzz_1e21_V_per_m2": -10.5, "asymmetry": 0.78, "isotope": "91Zr", "quadrupole_coupling_size_MHz": 44.7, "highest_NQR_line_MHz": 12.3}, "Zr11": {"Vzz_1e21_V_per_m2": 9.35, "asymmetry": 0.86, "isotope": "91Zr", "quadrupole_coupling_size_MHz": 39.8, "highest_NQR_line_MHz": 10.8}, "Zr12": {"Vzz_1e21_V_per_m2": 9.75, "asymmetry": 0.79, "isotope": "91Zr", "quadrupole_coupling_size_MHz": 41.5, "highest_NQR_line_MHz": 11.4}, "Zr13": {"Vzz_1e21_V_per_m2": 12.5, "asymmetry": 0.35, "isotope": "91Zr", "quadrupole_coupling_size_MHz": 53.0, "highest_NQR_line_MHz": 15.6}, "Zr14": {"Vzz_1e21_V_per_m2": 12.8, "asymmetry": 0.24, "isotope": "91Zr", "quadrupole_coupling_size_MHz": 54.5, "highest_NQR_line_MHz": 16.2}, "Zr15": {"Vzz_1e21_V_per_m2": -7.1, "asymmetry": 0.96, "isotope": "91Zr", "quadrupole_coupling_size_MHz": 30.2, "highest_NQR_line_MHz": 8.05}, "Zr16": {"Vzz_1e21_V_per_m2": -10.4, "asymmetry": 0.48, "isotope": "91Zr", "quadrupole_coupling_size_MHz": 44.1, "highest_NQR_line_MHz": 12.7}, "O1": {"Vzz_1e21_V_per_m2": -1.59, "asymmetry": 0.99, "isotope": "17O", "quadrupole_coupling_size_MHz": 0.987, "highest_NQR_line_MHz": 0.262}, "O2": {"Vzz_1e21_V_per_m2": -1.61, "asymmetry": 0.99, "isotope": "17O", "quadrupole_coupling_size_MHz": 0.997, "highest_NQR_line_MHz": 0.264}, "O3": {"Vzz_1e21_V_per_m2": 2.04, "asymmetry": 0.94, "isotope": "17O", "quadrupole_coupling_size_MHz": 1.26, "highest_NQR_line_MHz": 0.338}, "O4": {"Vzz_1e21_V_per_m2": 1.98, "asymmetry": 0.7, "isotope": "17O", "quadrupole_coupling_size_MHz": 1.22, "highest_NQR_line_MHz": 0.34}, "O5": {"Vzz_1e21_V_per_m2": 2.23, "asymmetry": 0.81, "isotope": "17O", "quadrupole_coupling_size_MHz": 1.38, "highest_NQR_line_MHz": 0.377}, "O6": {"Vzz_1e21_V_per_m2": 2.21, "asymmetry": 0.7, "isotope": "17O", "quadrupole_coupling_size_MHz": 1.37, "highest_NQR_line_MHz": 0.38}, "O7": {"Vzz_1e21_V_per_m2": 1.74, "asymmetry": 0.74, "isotope": "17O", "quadrupole_coupling_size_MHz": 1.08, "highest_NQR_line_MHz": 0.298}, "O8": {"Vzz_1e21_V_per_m2": -1.68, "asymmetry": 0.93, "isotope": "17O", "quadrupole_coupling_size_MHz": 1.04, "highest_NQR_line_MHz": 0.278}, "N1": {"Vzz_1e21_V_per_m2": -1.23, "asymmetry": 0.87, "Vzz_axis": "at 29° to its shortest bond (to Zr)", "isotope": "14N", "quadrupole_coupling_size_MHz": 0.61, "highest_NQR_line_MHz": 0.59}, "N2": {"Vzz_1e21_V_per_m2": -1.16, "asymmetry": 0.83, "Vzz_axis": "at 27° to its shortest bond (to Zr)", "isotope": "14N", "quadrupole_coupling_size_MHz": 0.572, "highest_NQR_line_MHz": 0.548}, "N3": {"Vzz_1e21_V_per_m2": 1.44, "asymmetry": 0.47, "Vzz_axis": "at 63° to its shortest bond (to Zr)", "isotope": "14N", "quadrupole_coupling_size_MHz": 0.714, "highest_NQR_line_MHz": 0.62}, "N4": {"Vzz_1e21_V_per_m2": -1.33, "asymmetry": 0.95, "Vzz_axis": "at 25° to its shortest bond (to Zr)", "isotope": "14N", "quadrupole_coupling_size_MHz": 0.657, "highest_NQR_line_MHz": 0.649}, "N5": {"Vzz_1e21_V_per_m2": 1.43, "asymmetry": 0.84, "Vzz_axis": "at 68° to its shortest bond (to Zr)", "isotope": "14N", "quadrupole_coupling_size_MHz": 0.709, "highest_NQR_line_MHz": 0.68}, "N6": {"Vzz_1e21_V_per_m2": -1.29, "asymmetry": 0.75, "Vzz_axis": "at 56° to its shortest bond (to Zr)", "isotope": "14N", "quadrupole_coupling_size_MHz": 0.638, "highest_NQR_line_MHz": 0.599}, "N7": {"Vzz_1e21_V_per_m2": 1.15, "asymmetry": 0.92, "Vzz_axis": "at 61° to its shortest bond (to Zr)", "isotope": "14N", "quadrupole_coupling_size_MHz": 0.568, "highest_NQR_line_MHz": 0.556}, "N8": {"Vzz_1e21_V_per_m2": 1.26, "asymmetry": 0.91, "Vzz_axis": "at 79° to its shortest bond (to Zr)", "isotope": "14N", "quadrupole_coupling_size_MHz": 0.623, "highest_NQR_line_MHz": 0.608}, "N9": {"Vzz_1e21_V_per_m2": -1.08, "asymmetry": 0.83, "Vzz_axis": "at 50° to its shortest bond (to Zr)", "isotope": "14N", "quadrupole_coupling_size_MHz": 0.536, "highest_NQR_line_MHz": 0.513}, "N10": {"Vzz_1e21_V_per_m2": -1.05, "asymmetry": 0.94, "Vzz_axis": "at 70° to its shortest bond (to Zr)", "isotope": "14N", "quadrupole_coupling_size_MHz": 0.519, "highest_NQR_line_MHz": 0.51}, "N11": {"Vzz_1e21_V_per_m2": -1.28, "asymmetry": 0.93, "Vzz_axis": "at 24° to its shortest bond (to Zr)", "isotope": "14N", "quadrupole_coupling_size_MHz": 0.631, "highest_NQR_line_MHz": 0.621}, "N12": {"Vzz_1e21_V_per_m2": -1.35, "asymmetry": 0.66, "Vzz_axis": "at 44° to its shortest bond (to Zr)", "isotope": "14N", "quadrupole_coupling_size_MHz": 0.667, "highest_NQR_line_MHz": 0.61}, "N13": {"Vzz_1e21_V_per_m2": 1.13, "asymmetry": 0.77, "Vzz_axis": "at 74° to its shortest bond (to Zr)", "isotope": "14N", "quadrupole_coupling_size_MHz": 0.558, "highest_NQR_line_MHz": 0.525}, "N14": {"Vzz_1e21_V_per_m2": 1.13, "asymmetry": 0.75, "Vzz_axis": "at 65° to its shortest bond (to Zr)", "isotope": "14N", "quadrupole_coupling_size_MHz": 0.56, "highest_NQR_line_MHz": 0.525}, "N15": {"Vzz_1e21_V_per_m2": 1.21, "asymmetry": 0.39, "Vzz_axis": "at 31° to its shortest bond (to Zr)", "isotope": "14N", "quadrupole_coupling_size_MHz": 0.599, "highest_NQR_line_MHz": 0.507}, "N16": {"Vzz_1e21_V_per_m2": -0.93, "asymmetry": 0.91, "Vzz_axis": "at 52° to its shortest bond (to Zr)", "isotope": "14N", "quadrupole_coupling_size_MHz": 0.46, "highest_NQR_line_MHz": 0.45}}}, "structure": {"cell": {"a": 8.774, "b": 8.786, "c": 8.789, "alpha": 109.6, "beta": 109.26, "gamma": 109.44}, "sites": [["Zr", "1a", 0, 0, 0], ["Zr", "1a", 0.0034, 0.5023, 0.5086], ["Zr", "1a", 0.0374, 0.2762, 0.8171], ["Zr", "1a", 0.2107, 0.24, 0.5273], ["Zr", "1a", 0.24, 0.5199, 0.2684], ["Zr", "1a", 0.2491, 0.0203, 0.7968], ["Zr", "1a", 0.2895, 0.8143, 0.0406], ["Zr", "1a", 0.4708, 0.7875, 0.7543], ["Zr", "1a", 0.5005, 0.0689, 0.571], ["Zr", "1a", 0.5059, 0.5633, 0.0815], ["Zr", "1a", 0.5321, 0.2773, 0.3246], ["Zr", "1a", 0.719, 0.7393, 0.5372], ["Zr", "1a", 0.7426, 0.5329, 0.7813], ["Zr", "1a", 0.761, 0.031, 0.2987], ["Zr", "1a", 0.7841, 0.3137, 0.0376], ["Zr", "1a", 0.9555, 0.7693, 0.2472], ["O", "1a", 0.0234, 0.7522, 0.0228], ["O", "1a", 0.2209, 0.9876, 0.5156], ["O", "1a", 0.2674, 0.4945, 0.5251], ["O", "1a", 0.2957, 0.2985, 0.8167], ["O", "1a", 0.4847, 0.7979, 0.515], ["O", "1a", 0.526, 0.7949, 0.0152], ["O", "1a", 0.7369, 0.2526, 0.2378], ["O", "1a", 0.7844, 0.2876, 0.7727], ["N", "1a", 0.0084, 0.2571, 0.0565], ["N", "1a", 0.0272, 0.5784, 0.3054], ["N", "1a", 0.2119, 0.7554, 0.7563], ["N", "1a", 0.2399, 0.5606, 0.0448], ["N", "1a", 0.2827, 0.0712, 0.0581], ["N", "1a", 0.4766, 0.4832, 0.2741], ["N", "1a", 0.4798, 0.3012, 0.552], ["N", "1a", 0.5143, 0.0141, 0.3233], ["N", "1a", 0.5252, 0.061, 0.8295], ["N", "1a", 0.7062, 0.5154, 0.0116], ["N", "1a", 0.7158, 0.766, 0.7989], ["N", "1a", 0.7595, 0.8004, 0.3275], ["N", "1a", 0.7959, 0.5384, 0.5584], ["N", "1a", 0.9796, 0.2701, 0.5583], ["N", "1a", 0.9809, 0.9956, 0.7375], ["N", "1a", 0.9947, 0.0402, 0.2563]], "relaxed_in": "r²SCAN", "starting_structure": "a calculated one from the Materials Project"}, "ground_state": {"method": "r²SCAN", "program": "dft", "energy_above_hull_meV_per_atom": 0, "magnetic_order": "none"}, "notes_on_the_results": {"notes": ["By Löwdin's projections, N12's p orbital along the axis of Vzz holds 1.45 electrons, and the two across it 1.41 each on average; N3's p orbital along the axis of Vzz holds 1.41 electrons, and the two across it 1.44 each on average; N5's p orbital along the axis of Vzz holds 1.40 electrons, and the two across it 1.44 each on average. These counts move charge from anions to cations, so they compare only between sites with like neighbours, and to about 0.03 electron. In our tests an imbalance of under 0.2 electron followed the gradient poorly.", "Where the asymmetry is near 1, Vzz's sign and axis say little."]}, "run_times": {"this_property": ["r²SCAN single point with electric field gradients (40 atoms, 96 k-points): 60 s on 16 vCPUs (AMD EPYC).", "r²SCAN single point (40 atoms, 96 k-points): 84 s on 16 vCPUs (AMD EPYC).", "Together these used 38 vCPU-minutes."]}}